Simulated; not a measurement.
{"formula": "MnPd3Pt12", "space_group": "P4/mmm", "property": "Bader charges", "method": {"name": "r²SCAN, with Bader's analysis of the density", "program": "our DFT code", "known_error": "In our tests on over 100 crystals, our DFT code's and VASP's mean charges of an element differed by 0.01 e in the median, and by about 0.3 e at most, in perchlorates, where our DFT code's match a calculation with all the electrons."}, "notes": ["Sites are numbered by element in the order of the structure's list, and are given only where an element's atoms differ by 0.05 e or more.", "A Bader charge is not an oxidation state: in a salt it's usually smaller, and in an alloy it also counts how the atoms share the space.", "Our own script averages the atoms' charges, and gives any maximum of the density on a bond between two like atoms of a non-metal or metalloid to those atoms.", "Electrons between the atoms, as in an electride, count as an atom's unless the density has a maximum there.", "The values leave out spin–orbit coupling.", "The remaining notes are on the crystal's structure and ground state.", "r²SCAN can give a metal moments that are too large, or that the real one lacks, and can choose the wrong order."], "caution": "The crystal's structure or ground state is in some doubt; see the notes after the results.", "values": {"mean_charges_e": {"Mn": 1.14, "Pd": 0.18, "Pt": -0.14}, "charges_of_unlike_sites_e": {"Pt1": -0.3, "Pt2": -0.06, "Pt3": -0.09, "Pt4": -0.22, "Pt5": -0.06}, "mean_basin_volumes_Å3": {"Mn": 9.4, "Pd": 13.5, "Pt": 16.0}}, "structure": {"cell": {"a": 3.919, "c": 15.747}, "sites": [["Mn", "1a", 0, 0, 0], ["Pd", "1b", 0, 0, 0.5], ["Pd", "2g", 0, 0, 0.2502], ["Pt", "1c", 0.5, 0.5, 0], ["Pt", "1d", 0.5, 0.5, 0.5], ["Pt", "2h", 0.5, 0.5, 0.2486], ["Pt", "4i", 0, 0.5, 0.1226], ["Pt", "4i", 0, 0.5, 0.3752]], "relaxed_in": "r²SCAN", "starting_structure": "a calculated one from the Alexandria database"}, "ground_state": {"method": "r²SCAN", "program": "our DFT code", "energy_above_hull_meV_per_atom": 0, "magnetic_order": "ferrimagnetic", "kind_of_order_is_decided_in_this_method": false}, "notes_on_the_results": {"notes": ["The remaining notes are on the crystal's structure and ground state.", "The magnetic order is undecided, since the lowest states are too close to rank with confidence."]}, "run_times": {"this_property": ["Our DFT code, r²SCAN single point with Bader charges (32 atoms, 576 k-points, spin-polarised): 7.8 min on 16 vCPUs (AMD EPYC)."]}}